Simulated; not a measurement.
{"formula": "CaSbS2Br", "space_group": "C2/m", "property": "refractive index and optical absorption", "method": {"name": "r²SCAN+rVV10 by independent particles, moved to HSE06's gap, without excitons, local fields, phonons or spin–orbit coupling", "program": "dft", "known_error": "In our tests on 54 crystals with direct gaps over 1.2 eV, it missed the refractive index measured below the gap by 3% on average, while Abbe numbers were about a quarter too high, and absorption near the edge was often only half the measured."}, "notes": ["Local fields would lower the index and the absorption most for light polarised perpendicular to its layers. In our tests on four layered semiconductors, that index less the one within the layers was 0.2 to 0.6 too high, so a large birefringence may be half the real one, and a small one many times too small or of the wrong sign. If p, d or f levels of Sb form a band edge, spin–orbit coupling mixes them, which can brighten a weak or forbidden transition, though not one that parity forbids, and can shrink the spread between polarisations.", "The onsets share the error of HSE06's gap. In our tests on 150 semiconductors to which it gave 1 to 4 eV, HSE06 missed the measured gap by 0.3 eV on average, and was up to about 1 eV too narrow in ionic ones.", "Coordinates of k are in the reciprocal axes of the conventional cell.", "The remaining notes are on the crystal's structure and ground state.", "The gap in r²SCAN+rVV10 is typically 20 to 30% too narrow, by our tests."], "caution": "Some of these results are doubtful; see the notes after them.", "structure": {"cell": {"a": 13.323, "b": 3.979, "c": 10.029, "beta": 91}, "sites": [["Ca", "2a", 0, 0, 0], ["Ca", "2c", 0, 0, 0.5], ["Sb", "4i", 0.2854, 0, 0.1819], ["S", "4i", 0.0951, 0, 0.7562], ["S", "4i", 0.353, 0, 0.9529], ["Br", "4i", 0.3652, 0, 0.5893]], "relaxed_in": "r²SCAN+rVV10", "starting_structure": "a calculated one, made by putting other elements into a structure from the Materials Project or the Crystallography Open Database and relaxing it with the learned potential PET-OMat"}, "values": {"refractive_index_at_long_wavelengths": 2.5, "electronic_permittivity": 6.24, "refractive_index_at_589_nm": 2.71, "refractive_index_at_589_nm_by_polarisation": {"at 39° from c": 2.43, "at 40° from a": 2.76, "along b": 2.93}, "birefringence_at_long_wavelengths": 0.354, "birefringence_at_589_nm": 0.5, "abbe_number": null, "onset_of_direct_absorption_at_1_per_μm_eV": 2.67, "onset_above_band_gap_eV": 0.39, "onset_of_direct_absorption_at_10_per_μm_eV": 3.3, "direct_absorption_at_589_nm_per_μm": 0, "efficiency_of_an_ideal_solar_cell_0.5_μm_thick_by_direct_absorption_percent": 9.1}, "ground_state": {"method": "r²SCAN+rVV10", "program": "dft", "energy_above_hull_meV_per_atom": 8, "magnetic_order": "none"}, "notes_on_the_results": {"notes": ["Every transition is moved up by 0.48 eV, which makes the least direct gap 2.39 eV, as in HSE06. The band gap in HSE06 is 2.28 eV, and without phonons nothing is absorbed between the two.", "The transition across r²SCAN+rVV10's least direct gap, at the zone-boundary point k = (0, 0, 0.5), is forbidden or nearly so: its Kane energy 2|p|²/m is under 0.01 eV. The first transition at that point whose mean Kane energy is 1 eV or more lies 1.47 eV higher.", "Some polarisation reaches 1 per μm at 2.65 eV, and at 3.00 eV all of them do, a spread of 0.35 eV. The first polarisation lies at 20° from a and the last at 36° from c, 73° apart.", "Up to 9 eV, the mean ε₂, smoothed by 0.1 eV, has a peak of 12 at 4.8 eV.", "The mean index rises by 0.2320 from 656 to 486 nm, for an Abbe number of 7.4, which doesn't count, since the crystal absorbs at or near those wavelengths.", "Sunlight (AM1.5G) offers 9.3 mA/cm² above the band gap of 2.28 eV, of which a film 500 nm thick on a mirror, with no reflection at its front, absorbs 5.0 by direct transitions. With only the radiative loss of a perfect absorber with that gap, a film's efficiency would be 9.1%.", "Spin–orbit coupling, which is left out, narrows the least direct gap by 0.05 eV, and may move the onsets by as much."]}, "run_times": {"this_property": ["HSE06 single point (10 atoms, 48 k-points): 13 s on 16 vCPUs (Intel Xeon).", "r²SCAN+rVV10 single point with independent-particle optics (10 atoms, 80 k-points, 40-point k-mesh for the optics, 103 bands, k·p interpolation between the k-points): 49 s on 4 vCPUs (Intel Xeon).", "r²SCAN+rVV10 single point with independent-particle optics (10 atoms, 80 k-points, 1 k-point for the optics, 29 empty bands): 37 s on 4 vCPUs (Intel Xeon).", "Together these used 9.2 vCPU-minutes."]}}